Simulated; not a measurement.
{"formula": "PbGd2Br2", "space_group": "P-3m1", "property": "band gap", "method": {"name": "HSE06, without phonons or spin–orbit coupling", "program": "dft", "known_error": "In our tests on ten halides of Tl or Pb, HSE06 without spin–orbit coupling missed the measured gap by 0.3 eV on average, either way."}, "notes": ["Spin–orbit coupling, which is left out, may narrow or close this gap.", "In our tests on 186 insulators with lead, it took 0.3 eV off the gap in the median, and up to 1.4.", "HSE06 with spin–orbit coupling isn't set up here for magnets.", "The remaining notes are on the crystal's structure and ground state.", "r²SCAN+rVV10 can choose the wrong magnetic order, or give one to a crystal that really has none."], "structure": {"cell": {"a": 4.34, "c": 9.833}, "sites": [["Pb", "1a", 0, 0, 0], ["Gd", "2d", "1/3", "2/3", 0.1804], ["Br", "2d", "1/3", "2/3", 0.6519]], "relaxed_in": "r²SCAN+rVV10", "starting_structure": "a calculated one from the Alexandria database"}, "values": {"band_gap_eV": 0.24, "gap_type": "indirect", "valence_top_at": "Γ", "conduction_bottom_at": "M", "least_direct_gap_eV": 0.81, "least_direct_gap_at": "M", "band_gap_with_spin_orbit_eV": null}, "ground_state": {"method": "r²SCAN+rVV10", "program": "dft", "energy_above_hull_meV_per_atom": 43, "band_gap_eV": 0.15, "band_gap_with_spin_orbit_eV": 0.0, "magnetic_order": "antiferromagnetic"}, "run_times": {"this_property": ["HSE06 single point with band energies, 3 runs (5 atoms, 75 k-points, spin-polarised): from 47 s (bands at 5 k-points) to 55 s (bands at 7 k-points) on 16 vCPUs (Intel Xeon), summing to 2.5 min.", "PBEsol+U single point, 2 runs (5 atoms, 36 k-points, spin-polarised): 7 to 8 s each on 4 vCPUs (Intel Xeon).", "PBEsol+U search for the lowest filling of the orbitals (5 atoms, 36 k-points, spin-polarised, light settings): 12 s on 4 vCPUs (Intel Xeon).", "Together these used 42 vCPU-minutes."]}}